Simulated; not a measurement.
{"subject": "A step of wet etching: the Si–H bond of Si(GeH₃)₂F–H, attacked in water by HF₂⁻, with 3 further water molecules", "context": "The cluster is a free molecule that stands for one site of SiGe, with no lattice to hold it. The etchant is met in buffered and dilute HF. Clusters and etchants are crossed systematically, so this needn't be a workable etch, and one step's rate isn't a film's etch rate.", "cluster_smiles": "F[Si:1]([GeH3])([GeH3])[H:2]", "etchant_smiles": "[F-:3].F", "numbered_atoms": "1 is the centre, 2 leaves it, and 3 or an atom like it attacks. Protons on N, O, S and halogens are free to move, so the names are of the starting forms.", "total_charge": -1, "method": {"search": "A learned potential (OrbMol-v2), with a correction for the solvent that we fitted to DFT, searched at random for the complexes, intermediates and saddles, with protons passing directly or by way of the other molecules. It kept only paths on which the named etchant breaks the named bond, though a water may bind the centre too, and which leave the cluster's other bonds whole. So an attack by another of the molecules, on another bond or on a capping group may be faster. Most of that search ran on a quicker network that we taught to copy the potential, which then refined the lowest. All structures are closed shells, so no path by way of radicals, or of the solid's own electrons and holes, was searched.", "structures_and_vibrations": "B3LYP-D4 in PySCF, in a C-PCM continuum of water with SMD's radii (but at least 2 Å for metals), then converged the lowest candidates, followed each saddle downhill to both its ends by relaxations in short steps, and gave the vibrations, by differences of its forces. Its basis is def2-SVP on H to F, and def2-TZVP on heavier atoms without the main groups' f functions, with diffuse functions on N, chalcogens and halogens. Every structure, vibration and energy here is from DFT or beyond. ", "energies": "Final energies are single points by PySCF, in the def2-TZVPD basis with density fitting, in SMD's continuum of water at 25 °C, with SMD18's radii for Br and I and at least 2 Å for each metal. Elements past Kr have def2's scalar-relativistic core potentials, and there is no other relativity, no spin–orbit coupling and no counterpoise correction. The second continuum is C-PCM, with 1.2 times the van der Waals radii (1.32 Å for H, and at least 2.4 Å for metals) and no surface tensions. The values in a vacuum are on the same structures. There most ions with two or more negative charges don't bind their last electrons, which only the basis holds in. CCSD(T) is a composite estimate of its basis limit in a vacuum, with ωB97M-V's solvation energy added: Hartree–Fock in quadruple zeta, MP2's correlation extrapolated from triple and quadruple zeta (both by PySCF), and Psi4's DLPNO-CCSD(T) less its local MP2 in triple zeta, with its normal cut-offs, but for a tight one on pairs and looser ones on triples. The bases are jun-cc-pV(n+d)Z for H, B to F and Al to Cl, cc-pwCVnZ for the d block, and aug-cc-pwCVnZ less its highest diffuse shell for the heavier p block, with core potentials from Cu on. The d block's outer cores and the heavier p block's d shells are correlated, and other cores are frozen. On 14 small reactions of ours, the local approximation was 0.014 eV (0.6% of their mean size) from canonical CCSD(T) on average, and at most 0.04 eV (3%), and bound every complex a little too weakly.", "charges_and_bond_orders": "Charges, Wiberg's bond orders (both in intrinsic atomic orbitals) and frontier levels are ωB97M-V's in SMD. Atoms are numbered by their lines in that point's own structure, and angles are in degrees.", "free_energies": "A free energy adds to each method's energy the zero-point and thermal terms of a rigid rotor and harmonic oscillator, with Grimme's free-rotor entropy for soft modes, at 1 mol/L. Each state is the lowest arrangement that was found for it, with no symmetry number or entropy of conformers, so values are for one bond. Changes of conformer and of hydrogen bonds, the moves of protons away from an intermediate's centre or within the reactants' and products' complexes, and a metal's uptake of water are all taken to be fast.", "barriers_and_rates": "The barrier is the largest rise in free energy along the path, from the separate reactants, their complex, or any intermediate that is reached before that rise's top. B3LYP-D4, with estimated thermal terms, judges which minima off the path are so reached. But where such a minimum seemed deep enough to raise the barrier, and its way in lay within about 30 kJ/mol of that top, ωB97M-V at 25 °C settles it for all methods. Every method's barrier is along the path that is lowest by ωB97M-V, which needn't be its own lowest. Rates are Eyring's, with no tunnelling or recrossing. The continuum is that of pure water at 25 °C at every temperature, which is a rough stand-in for a hot or concentrated bath, and its own entropy is counted in the energy. Bringing molecules together costs a gas's entropy here, so a barrier from the separate reactants probably grows too fast with temperature, by roughly 15 kJ/mol in 100 K, and these rates give no reliable activation energy."}, "known_errors": "These calculations missed their check against measurements, in every method. On 31 measured rates of molecules in water, ωB97M-V's barriers are 13 kJ/mol (17%) off on average, which is over a hundredfold in rate. It orders 49 of 53 clearly different pairs of molecules' rates rightly, but its differences are about as far off as the measured ones are large. Against 19 etch rates of Si, Ge and their compounds, each taken as one site's barrier, it's 27 kJ/mol (30%) off, and orders only 16 of 21 clear pairs rightly, so it doesn't predict selectivities. Its 22 activation energies are 30 kJ/mol (51%) too low on average. No molecule tested an oxidation, fluoride's attack on Si, or any bond of Si or Ge but Si–O, and nothing tested HfO₂, ZrO₂, a low-k film or any III–V compound but AlN. For Si–Si and Si–H bonds, ωB97M-V's barriers are 4 kJ/mol (5%) off on average against five etch rates of silicon, in baths with no oxidant. In our own tests, three new searches in place of the one, with an earlier and less thorough way of following them up, moved 102 barriers by 4 kJ/mol (6%) on average, 13 of them by over 10, and by at most 26. Converging and vibrating the structures again in a triple-zeta basis on every atom moved 21 smaller cases' barriers by 1.2 kJ/mol (1.4%) on average, and by at most 4. The forces leave out the grid's response. Adding it, on a finer grid, moved 34 structures' free energies by 0.3 kJ/mol on average (0.4% of a typical barrier), and by at most 3.", "separate_reactants": {"about": "The zero of every level is the cluster alone at 1 mol/L, and the etchant together with its waters at 1 mol/L, each in the continuum. The etchant's waters are arranged as in a further search, for forms with fewer hydrogen bonds, whose softer vibrations lower the free energy. ", "cluster": {"centre": "Si2", "centre's_charge": 0.81, "centre's_neighbours": [{"atoms": "Si2–H5", "group": "H, which leaves", "length_ang": 1.486, "bond_order": 0.92, "charge": -0.15}, {"atoms": "Si2–F1", "group": "F", "length_ang": 1.648, "bond_order": 0.59, "charge": -0.6, "hydrogen_bonds_accepted": 0, "angle_from_the_leaving_atom": 105}, {"atoms": "Si2–Ge3", "group": "GeH₃", "length_ang": 2.392, "bond_order": 0.97, "charge": 0.21, "angle_from_the_leaving_atom": 111}, {"atoms": "Si2–Ge4", "group": "GeH₃", "length_ang": 2.393, "bond_order": 0.97, "charge": 0.21, "angle_from_the_leaving_atom": 111}], "highest_filled_eV": -9.451, "lowest_empty_eV": 0.925}, "etchant_with_its_waters": {"molecules": "HF₂⁻ + 3 H₂O", "highest_filled_eV": -11.33, "imaginary_modes_counted_as_real_per_cm": ["52i"]}}, "mechanism": "associative: the centre takes a new group, and the bond breaks afterwards", "lowest_path_found": [{"point": "the reactants' complex", "molecules": "Ge₂SiH₇F + HF₂⁻ + 3 H₂O", "free_energy_at_25_C_kJ_per_mol": {"ωB97M-V": 28.9, "PBE0-D3(BJ)": 34.0, "r²SCAN-D4": 29.1, "LC-ωPBE-D3(BJ)": 34.8, "ωB97M-V in C-PCM": 29.0}, "energy_without_thermal_terms_by_ωB97M-V_kJ_per_mol": -42.8, "centre": "Si2", "centre's_charge": 0.81, "centre's_neighbours": [{"atoms": "Si2–H5", "group": "H, which leaves", "length_ang": 1.479, "bond_order": 0.92, "charge": -0.15}, {"atoms": "Si2–F1", "group": "F", "length_ang": 1.674, "bond_order": 0.54, "charge": -0.62, "hydrogen_bonds_accepted": 0, "angle_from_the_leaving_atom": 101}, {"atoms": "Si2–Ge3", "group": "GeH₃", "length_ang": 2.39, "bond_order": 0.97, "charge": 0.21, "angle_from_the_leaving_atom": 116}, {"atoms": "Si2–Ge4", "group": "GeH₃", "length_ang": 2.39, "bond_order": 0.97, "charge": 0.21, "angle_from_the_leaving_atom": 116}]}, {"point": "held point 1", "what": "No lower saddle was found for this part, in which Si2–F7 forms and H17 moves from F7 to F6. In its place this is the structure relaxed with Si2–F7 held apart, from which DFT falls to the bonded side when it's let go.", "force_left_on_that_bond_eV_per_ang": 0.1, "free_energy_at_25_C_kJ_per_mol": {"ωB97M-V": 36.4, "PBE0-D3(BJ)": 36.9, "r²SCAN-D4": 32.3, "LC-ωPBE-D3(BJ)": 38.8, "ωB97M-V in C-PCM": 38.2}, "energy_without_thermal_terms_by_ωB97M-V_kJ_per_mol": -25.8, "centre": "Si2", "centre's_charge": 0.81, "centre's_neighbours": [{"atoms": "Si2–H5", "group": "H, which leaves", "length_ang": 1.483, "bond_order": 0.92, "charge": -0.15}, {"atoms": "Si2–F1", "group": "F", "length_ang": 1.654, "bond_order": 0.58, "charge": -0.6, "hydrogen_bonds_accepted": 0, "angle_from_the_leaving_atom": 104}, {"atoms": "Si2–Ge3", "group": "GeH₃", "length_ang": 2.395, "bond_order": 0.97, "charge": 0.2, "angle_from_the_leaving_atom": 113}, {"atoms": "Si2–Ge4", "group": "GeH₃", "length_ang": 2.393, "bond_order": 0.97, "charge": 0.21, "angle_from_the_leaving_atom": 112}, {"atoms": "Si2–F7", "group": "FH", "length_ang": 3.277, "bond_order": 0, "charge": -0.63, "hydrogen_bonds_accepted": 1, "angle_from_the_leaving_atom": 66}]}, {"point": "intermediate 1", "what": "an adduct", "molecules": "Ge₂SiH₇F₂⁻ + HF + 3 H₂O", "free_energy_at_25_C_kJ_per_mol": {"ωB97M-V": 21.7, "PBE0-D3(BJ)": 25.4, "r²SCAN-D4": 20.4, "LC-ωPBE-D3(BJ)": 27.5, "ωB97M-V in C-PCM": 14.4}, "energy_without_thermal_terms_by_ωB97M-V_kJ_per_mol": -50.6, "centre": "Si2", "centre's_charge": 0.88, "centre's_neighbours": [{"atoms": "Si2–H5", "group": "H, which leaves", "length_ang": 1.485, "bond_order": 0.91, "charge": -0.17}, {"atoms": "Si2–F1", "group": "F", "length_ang": 1.747, "bond_order": 0.44, "charge": -0.68, "hydrogen_bonds_accepted": 0, "angle_from_the_leaving_atom": 92}, {"atoms": "Si2–Ge3", "group": "GeH₃", "length_ang": 2.397, "bond_order": 0.94, "charge": 0.17, "angle_from_the_leaving_atom": 120}, {"atoms": "Si2–Ge4", "group": "GeH₃", "length_ang": 2.399, "bond_order": 0.94, "charge": 0.17, "angle_from_the_leaving_atom": 120}, {"atoms": "Si2–F6", "group": "F", "length_ang": 1.913, "bond_order": 0.32, "charge": -0.63, "hydrogen_bonds_accepted": 2, "angle_from_the_leaving_atom": 86}]}, {"point": "saddle 1", "what": "Between the two ends of its descents, Si2–F6 forms and H21 moves from F6 to O9.", "unstable_mode_per_cm": "225i", "that_mode_mostly_changes": ["F6–H21", "Si2–F6", "O9–H21"], "free_energy_at_25_C_kJ_per_mol": {"ωB97M-V": 62.2, "PBE0-D3(BJ)": 69.1, "r²SCAN-D4": 49.5, "LC-ωPBE-D3(BJ)": 79.8, "ωB97M-V in C-PCM": 54.9}, "energy_without_thermal_terms_by_ωB97M-V_kJ_per_mol": -11.7, "centre": "Si2", "centre's_charge": 1.05, "centre's_neighbours": [{"atoms": "Si2–H5", "group": "H, which leaves", "length_ang": 1.504, "bond_order": 0.83, "charge": -0.25}, {"atoms": "Si2–F1", "group": "F", "length_ang": 1.736, "bond_order": 0.45, "charge": -0.61, "hydrogen_bonds_accepted": 1, "angle_from_the_leaving_atom": 97}, {"atoms": "Si2–Ge3", "group": "GeH₃", "length_ang": 2.457, "bond_order": 0.82, "charge": 0.08, "angle_from_the_leaving_atom": 99}, {"atoms": "Si2–Ge4", "group": "GeH₃", "length_ang": 2.461, "bond_order": 0.82, "charge": 0.06, "angle_from_the_leaving_atom": 97}, {"atoms": "Si2–F6", "group": "F", "length_ang": 2.263, "bond_order": 0.17, "charge": -0.59, "hydrogen_bonds_accepted": 1, "angle_from_the_leaving_atom": 177}, {"atoms": "Si2–F7", "group": "F", "length_ang": 1.743, "bond_order": 0.45, "charge": -0.61, "hydrogen_bonds_accepted": 1, "angle_from_the_leaving_atom": 96}], "other_changing_bonds": [{"atoms": "F6–H21", "length_ang": 1.181, "bond_order": 0.37}, {"atoms": "O9–H21", "length_ang": 1.171, "bond_order": 0.46}]}, {"point": "intermediate 2", "what": "an adduct", "molecules": "Ge₂SiH₇F₃²⁻ + H₃O⁺ + 2 H₂O", "free_energy_at_25_C_kJ_per_mol": {"ωB97M-V": 54.9, "PBE0-D3(BJ)": 61.8, "r²SCAN-D4": 41.9, "LC-ωPBE-D3(BJ)": 75.0, "ωB97M-V in C-PCM": 51.7}, "energy_without_thermal_terms_by_ωB97M-V_kJ_per_mol": -27.4, "centre": "Si2", "centre's_charge": 1.14, "centre's_neighbours": [{"atoms": "Si2–H5", "group": "H, which leaves", "length_ang": 1.519, "bond_order": 0.78, "charge": -0.28}, {"atoms": "Si2–F1", "group": "F", "length_ang": 1.769, "bond_order": 0.42, "charge": -0.62, "hydrogen_bonds_accepted": 1, "angle_from_the_leaving_atom": 91}, {"atoms": "Si2–Ge3", "group": "GeH₃", "length_ang": 2.484, "bond_order": 0.77, "charge": 0.02, "angle_from_the_leaving_atom": 93}, {"atoms": "Si2–Ge4", "group": "GeH₃", "length_ang": 2.486, "bond_order": 0.77, "charge": 0.02, "angle_from_the_leaving_atom": 92}, {"atoms": "Si2–F6", "group": "F", "length_ang": 1.772, "bond_order": 0.41, "charge": -0.62, "hydrogen_bonds_accepted": 1, "angle_from_the_leaving_atom": 176}, {"atoms": "Si2–F7", "group": "F", "length_ang": 1.808, "bond_order": 0.39, "charge": -0.6, "hydrogen_bonds_accepted": 1, "angle_from_the_leaving_atom": 90}], "imaginary_modes_counted_as_real_per_cm": ["21i"]}, {"point": "saddle 2", "what": "Between the two ends of its descents, Si2–H5 breaks and H18 moves from O8 to H5.", "unstable_mode_per_cm": "885i", "that_mode_mostly_changes": ["O8–H18", "H5–H18"], "free_energy_at_25_C_kJ_per_mol": {"ωB97M-V": 68.6, "PBE0-D3(BJ)": 66.9, "r²SCAN-D4": 40.7, "LC-ωPBE-D3(BJ)": 85.1, "ωB97M-V in C-PCM": 61.1}, "energy_without_thermal_terms_by_ωB97M-V_kJ_per_mol": -2.9, "centre": "Si2", "centre's_charge": 1.29, "centre's_neighbours": [{"atoms": "Si2–H5", "group": "H, which leaves", "length_ang": 1.682, "bond_order": 0.4, "charge": -0.26}, {"atoms": "Si2–F1", "group": "F", "length_ang": 1.742, "bond_order": 0.44, "charge": -0.62, "hydrogen_bonds_accepted": 1, "angle_from_the_leaving_atom": 88}, {"atoms": "Si2–Ge3", "group": "GeH₃", "length_ang": 2.474, "bond_order": 0.78, "charge": 0.04, "angle_from_the_leaving_atom": 85}, {"atoms": "Si2–Ge4", "group": "GeH₃", "length_ang": 2.468, "bond_order": 0.78, "charge": 0.04, "angle_from_the_leaving_atom": 84}, {"atoms": "Si2–F6", "group": "F", "length_ang": 1.741, "bond_order": 0.44, "charge": -0.62, "hydrogen_bonds_accepted": 1, "angle_from_the_leaving_atom": 90}, {"atoms": "Si2–F7", "group": "F", "length_ang": 1.703, "bond_order": 0.49, "charge": -0.64, "hydrogen_bonds_accepted": 0, "angle_from_the_leaving_atom": 179}], "other_changing_bonds": [{"atoms": "H5–H18", "length_ang": 0.995, "bond_order": 0.38}, {"atoms": "O8–H18", "length_ang": 1.244, "bond_order": 0.42}]}, {"point": "the products' complex", "molecules": "Ge₂SiH₆F₃⁻ + H₂ + 3 H₂O", "free_energy_at_25_C_kJ_per_mol": {"ωB97M-V": -82.0, "PBE0-D3(BJ)": -60.9, "r²SCAN-D4": -80.9, "LC-ωPBE-D3(BJ)": -67.1, "ωB97M-V in C-PCM": -88.4}, "energy_without_thermal_terms_by_ωB97M-V_kJ_per_mol": -129.0, "centre": "Si2", "centre's_charge": 1.29, "centre's_neighbours": [{"atoms": "Si2–H5", "group": "H₂, which leaves", "length_ang": 3.807, "bond_order": 0, "charge": 0.01}, {"atoms": "Si2–F1", "group": "F", "length_ang": 1.658, "bond_order": 0.59, "charge": -0.6, "hydrogen_bonds_accepted": 0}, {"atoms": "Si2–Ge3", "group": "GeH₃", "length_ang": 2.402, "bond_order": 0.9, "charge": 0.13}, {"atoms": "Si2–Ge4", "group": "GeH₃", "length_ang": 2.398, "bond_order": 0.9, "charge": 0.14}, {"atoms": "Si2–F6", "group": "F", "length_ang": 1.822, "bond_order": 0.39, "charge": -0.62, "hydrogen_bonds_accepted": 2}, {"atoms": "Si2–F7", "group": "F", "length_ang": 1.724, "bond_order": 0.48, "charge": -0.66, "hydrogen_bonds_accepted": 0}], "imaginary_modes_counted_as_real_per_cm": ["10i"]}], "barrier": {"at_25_C_kJ_per_mol": {"ωB97M-V": 68.6, "PBE0-D3(BJ)": 69.1, "r²SCAN-D4": 49.5, "LC-ωPBE-D3(BJ)": 85.1, "ωB97M-V in C-PCM": 61.1}, "range_over_the_methods_kJ_per_mol": 35.6, "that_range_as_percent_of_ωB97M-V's_barrier": 52, "by_ωB97M-V_it_runs": "from the separate reactants to saddle 2", "its_parts_by_ωB97M-V_kJ_per_mol": {"energy_in_a_vacuum": -42.5, "the_continuum": 39.6, "zero_point_energy": 4.8, "thermal_enthalpy": -6.7, "minus_T_times_entropy": 73.4}, "the_same_rise_by_the_structures'_B3LYP-D4_kJ_per_mol": 97.2}, "rates": [{"celsius": 25, "barrier_by_ωB97M-V_kJ_per_mol": 68.6, "log10_of_the_rate_per_second_with_1_mol_per_L_of_etchant": {"ωB97M-V": 0.8, "PBE0-D3(BJ)": 0.7, "r²SCAN-D4": 4.1, "LC-ωPBE-D3(BJ)": -2.1, "ωB97M-V in C-PCM": 2.1}, "log10_of_the_dilute_rate_constant_from_the_separate_reactants_by_ωB97M-V_L_per_mol_s": 0.8}, {"celsius": 80, "barrier_by_ωB97M-V_kJ_per_mol": 81.3, "log10_of_the_rate_per_second_with_1_mol_per_L_of_etchant": {"ωB97M-V": 0.8, "PBE0-D3(BJ)": 0.8, "r²SCAN-D4": 3.7, "LC-ωPBE-D3(BJ)": -1.6, "ωB97M-V in C-PCM": 2.0}}], "another_path": {"mechanism": "associative: the centre takes a new group, and the bond breaks afterwards", "points": ["the reactants' complex", "held point 1", "intermediate 1", {"point": "saddle 3", "what": "Between the two ends of its descents, Si2–H5 breaks and H17 moves from F6 to H5.", "unstable_mode_per_cm": "510i", "that_mode_mostly_changes": ["F6–H17", "H5–H17", "Si2–H5"], "free_energy_at_25_C_kJ_per_mol": {"ωB97M-V": 71.1, "PBE0-D3(BJ)": 69.0, "r²SCAN-D4": 53.4, "LC-ωPBE-D3(BJ)": 78.2, "ωB97M-V in C-PCM": 68.8}, "energy_without_thermal_terms_by_ωB97M-V_kJ_per_mol": 6.7, "centre": "Si2", "centre's_charge": 1.1, "centre's_neighbours": [{"atoms": "Si2–H5", "group": "H₂, which leaves", "length_ang": 1.889, "bond_order": 0.29, "charge": -0.28}, {"atoms": "Si2–F1", "group": "F", "length_ang": 1.644, "bond_order": 0.59, "charge": -0.59, "hydrogen_bonds_accepted": 0, "angle_from_the_leaving_atom": 85}, {"atoms": "Si2–Ge3", "group": "GeH₃", "length_ang": 2.389, "bond_order": 0.93, "charge": 0.2, "angle_from_the_leaving_atom": 80}, {"atoms": "Si2–Ge4", "group": "GeH₃", "length_ang": 2.389, "bond_order": 0.93, "charge": 0.18, "angle_from_the_leaving_atom": 83}, {"atoms": "Si2–F7", "group": "F", "length_ang": 1.701, "bond_order": 0.5, "charge": -0.61, "hydrogen_bonds_accepted": 1, "angle_from_the_leaving_atom": 178}], "other_changing_bonds": [{"atoms": "H5–H17", "length_ang": 0.977, "bond_order": 0.46}, {"atoms": "F6–H17", "length_ang": 1.196, "bond_order": 0.36}]}, "the products' complex"], "barrier_at_25_C_kJ_per_mol": {"ωB97M-V": 71.1, "PBE0-D3(BJ)": 69.0, "r²SCAN-D4": 53.4, "LC-ωPBE-D3(BJ)": 78.2, "ωB97M-V in C-PCM": 68.8}}, "net_reaction": {"about": "That bond's reaction with the neutral reagent, between separate molecules in the continuum with no explicit water, each at 1 mol/L but for water, which is pure. Against eight measured equilibria, ωB97M-V's net reactions are 28 kJ/mol (109%) too favourable for the four in which HF replaces a borate's OH, and 6 (47%) off on average for the rest. Against the NBS tables (Wagman et al., J. Phys. Chem. Ref. Data 11, Suppl. 2, 1982), ωB97M-V in SMD hydrates a lone HF 14 kJ/mol (43%) too weakly, and a water 4 kJ/mol (16%) too strongly, which by itself makes the side with HF too high.", "smiles": "F + F[SiH]([GeH3])[GeH3] >> F[Si](F)([GeH3])[GeH3] + [H][H]", "free_energy_at_25_C_kJ_per_mol": {"ωB97M-V": -106.2, "PBE0-D3(BJ)": -96.0, "r²SCAN-D4": -112.0, "LC-ωPBE-D3(BJ)": -99.8, "CCSD(T)": -103.9, "ωB97M-V in C-PCM": -108.9}, "energy_without_thermal_terms_by_ωB97M-V_kJ_per_mol": -102.1}, "starts_in_the_search": 8672, "series": ["Si–H, with F or GeH₃ on the centre, in which what changes is the number of GeH₃ groups on the centre", "MF–H with two M′H₃ groups, in which what changes is the elements M and M′", "Si(GeH₃)₂F–H with each etchant"], "structures_ang": {"the separate cluster": ["F -0.341 1.748 -1.459", "Si 0.264 0.346 -0.837", "Ge -1.561 -1.177 -0.564", "Ge 1.387 0.869 1.210", "H 1.224 -0.150 -1.858", "H -1.018 -2.527 -0.054", "H -2.564 -0.625 0.467", "H -2.293 -1.404 -1.901", "H 2.007 -0.420 1.783", "H 0.388 1.438 2.236", "H 2.507 1.903 0.978"], "the reactants' complex": ["F 3.145 -0.122 -2.126", "Si 1.602 -0.078 -1.478", "Ge 1.095 2.257 -1.433", "Ge 1.904 -1.118 0.654", "H 0.857 -0.874 -2.477", "F -0.771 -0.103 -0.658", "F -2.261 0.164 -2.477", "O -1.451 1.480 1.379", "O -2.061 -0.799 2.919", "O -1.629 -2.327 0.571", "H -0.207 2.585 -2.191", "H 0.939 2.747 0.021", "H 2.239 3.073 -2.079", "H 1.420 -2.584 0.650", "H 3.407 -1.128 1.018", "H 1.152 -0.366 1.767", "H -1.623 0.058 -1.710", "H -0.668 2.007 1.597", "H -1.172 0.935 0.603", "H -1.841 0.064 2.506", "H -1.936 -1.431 2.177", "H -1.285 -1.541 0.083", "H -0.854 -2.898 0.683"], "held point 1": ["F -3.321 1.488 -1.700", "Si -2.327 0.595 -0.726", "Ge -0.545 2.067 -0.097", "Ge -1.676 -1.305 -2.028", "H -3.187 0.211 0.420", "F 0.061 0.300 3.231", "F -0.761 -1.085 1.611", "O 2.600 0.407 2.396", "O 2.224 -0.687 -2.055", "O 1.700 -1.498 0.518", "H 0.790 1.321 0.036", "H -0.399 3.139 -1.199", "H -0.857 2.782 1.233", "H -2.924 -1.984 -2.633", "H -0.769 -0.851 -3.192", "H -0.910 -2.336 -1.184", "H -0.377 -0.390 2.420", "H 2.728 1.255 1.945", "H 1.680 0.449 2.756", "H 1.981 -0.970 -1.139", "H 1.379 -0.624 -2.524", "H 0.759 -1.426 0.796", "H 2.150 -0.859 1.115"], "intermediate 1": ["F -3.656 1.333 0.482", "Si -2.265 0.369 0.053", "Ge -2.173 1.163 -2.207", "Ge -0.841 1.399 1.687", "H -2.967 -0.899 0.375", "F -0.774 -0.743 -0.398", "F 4.534 -2.620 -0.117", "O 2.907 -0.967 0.580", "O 1.525 0.129 -1.498", "O 0.587 -2.053 1.531", "H -0.953 2.093 -2.419", "H -3.421 1.978 -2.629", "H -2.015 0.015 -3.233", "H -0.587 0.473 2.905", "H -1.422 2.717 2.256", "H 0.555 1.734 1.111", "H 3.841 -1.933 0.166", "H 2.506 -0.506 -0.202", "H 2.126 -1.398 1.016", "H 1.497 1.098 -1.506", "H 0.645 -0.143 -1.147", "H 0.029 -1.626 0.840", "H 0.324 -1.613 2.354"], "saddle 1": ["F 0.840 -1.047 0.538", "Si 1.144 0.489 -0.212", "Ge 0.883 2.643 -1.366", "Ge 0.978 1.550 2.002", "H 2.643 0.373 -0.254", "F -1.117 0.581 -0.228", "F 0.859 -0.327 -1.725", "O -0.754 -2.416 -2.264", "O -2.271 -1.465 -0.324", "O -1.069 -2.445 1.834", "H -0.090 3.643 -0.667", "H 2.214 3.459 -1.468", "H 0.366 2.597 -2.840", "H -0.404 2.166 2.386", "H 1.337 0.669 3.244", "H 1.952 2.768 2.127", "H -0.290 -1.927 1.536", "H -0.308 -3.252 -2.058", "H -0.079 -1.716 -2.106", "H -1.794 -1.948 -1.067", "H -1.717 -0.435 -0.277", "H -1.978 -1.922 0.517", "H -1.342 -2.038 2.671"], "intermediate 2": ["F 1.726 -0.621 0.159", "Si 0.706 0.813 -0.031", "Ge 1.431 1.691 2.176", "Ge -0.852 2.726 -0.342", "H 1.823 1.530 -0.770", "F -0.583 -0.123 0.746", "F 0.147 0.102 -1.597", "O 1.183 -3.163 -0.360", "O -2.468 -1.834 -0.021", "O -0.698 -2.259 -1.814", "H 2.124 3.095 2.104", "H 2.484 0.851 2.986", "H 0.320 1.932 3.256", "H -1.572 2.872 -1.730", "H -2.055 2.858 0.656", "H -0.153 4.123 -0.194", "H 0.043 -2.755 -1.290", "H 1.929 -3.570 -0.827", "H 1.484 -2.254 -0.111", "H -1.893 -1.121 0.347", "H -3.269 -1.388 -0.338", "H -1.499 -2.202 -1.172", "H -0.358 -1.302 -1.832"], "saddle 2": ["F -1.428 1.306 0.377", "Si -0.301 0.174 1.071", "Ge -2.165 -1.387 1.525", "Ge 1.404 -1.491 1.715", "H -0.232 -0.576 -0.432", "F 0.962 1.265 0.575", "F -0.400 0.934 2.592", "O 0.307 0.239 -2.447", "O 2.639 1.141 -1.529", "O -1.262 2.344 -2.112", "H -2.303 -2.544 0.484", "H -2.056 -2.153 2.885", "H -3.607 -0.780 1.579", "H 1.051 -2.925 1.202", "H 1.617 -1.706 3.249", "H 2.858 -1.267 1.180", "H -0.270 1.061 -2.485", "H 0.004 -0.214 -1.329", "H 1.238 0.567 -2.277", "H 2.183 1.188 -0.659", "H 3.315 0.454 -1.426", "H -2.125 2.314 -2.552", "H -1.429 2.056 -1.187"], "the products' complex": ["F -1.791 1.659 1.605", "Si -0.323 0.909 1.427", "Ge 0.999 1.586 -0.461", "Ge 0.140 -0.950 2.870", "H 3.406 0.430 2.030", "F -1.172 -0.277 0.335", "F 0.406 2.057 2.488", "O -0.382 -0.664 -3.446", "O -0.002 -2.329 -1.178", "O -2.459 0.411 -1.965", "H 0.112 2.142 -1.602", "H 1.776 0.394 -1.064", "H 2.042 2.679 -0.130", "H 0.907 -2.063 2.118", "H -1.173 -1.600 3.376", "H 0.977 -0.592 4.120", "H -2.082 0.180 -1.088", "H -0.063 -1.838 -2.026", "H 0.330 -0.008 -3.383", "H 3.137 -0.084 1.536", "H -0.367 -1.695 -0.533", "H -1.149 -0.236 -2.995", "H -3.271 -0.113 -2.034"], "saddle 3": ["F -0.164 1.333 0.662", "Si -0.139 -0.212 1.223", "Ge 0.543 -0.474 3.497", "Ge 0.088 -1.973 -0.375", "H 1.737 -0.089 1.028", "F 2.728 0.849 -0.662", "F -1.827 -0.258 1.430", "O -3.287 0.590 -0.899", "O 1.047 2.000 -2.367", "O -1.263 0.580 -2.804", "H 1.249 0.807 3.992", "H -0.627 -0.782 4.460", "H 1.559 -1.632 3.579", "H 0.723 -1.475 -1.688", "H -1.254 -2.657 -0.716", "H 1.034 -3.037 0.226", "H 2.166 0.337 0.261", "H -2.883 0.297 -0.064", "H -2.542 0.596 -1.544", "H 0.847 2.872 -1.994", "H 1.667 1.581 -1.719", "H -0.432 1.083 -2.611", "H -0.970 -0.337 -2.916"]}, "run_times": ["search by a learned potential (OrbMol-v2) plus a model of solvation, 4 runs (11 to 23 atoms): 18 to 1,053 s each on 16 vCPUs (AMD EPYC).", "convergence of saddles, with the descents to their ends, by B3LYP-D4 in C-PCM water, in PySCF, 4 runs (23 atoms): 544 to 758 s each on 8 vCPUs (AMD EPYC, Intel Xeon).", "relaxation of the lowest candidates by B3LYP-D4 in C-PCM water, in PySCF, 4 runs (23 atoms): 401 to 531 s each on 8 vCPUs (AMD EPYC).", "vibrations by B3LYP-D4 in C-PCM water, in PySCF, 8 runs (23 atoms): 464 to 804 s each on 16 vCPUs (AMD EPYC, Intel Xeon).", "def2-TZVPD single points in PySCF, in four functionals in SMD water, and in ωB97M-V also in C-PCM and a vacuum, 13 runs (2 to 23 atoms): 5 to 881 s each on 4 vCPUs (AMD EPYC, Intel Xeon).", "relaxation of the lowest candidates by B3LYP-D4 in C-PCM water, in PySCF, 5 runs (2 to 12 atoms): 12 to 105 s each on 4 vCPUs (AMD EPYC).", "vibrations by B3LYP-D4 in C-PCM water, in PySCF, 5 runs (2 to 12 atoms): 4 to 388 s each on 4 vCPUs (AMD EPYC).", "search by a learned potential (OrbMol-v2) plus a model of solvation, 2 runs (2 atoms): 11 to 13 s each on 4 vCPUs (AMD EPYC)."]}